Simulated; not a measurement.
{"formula": "Nb3V8In", "space_group": "P3m1", "property": "optical response and colour of a metal", "method": {"name": "r²SCAN", "program": "dft", "known_error": "In our tests on 21 metals, its reflectance near 633 nm missed the measured one by 4 percentage points in the median, but by 19 to 28 in copper, TiN and AuAl₂, and in an earlier test by 38 in VN."}, "notes": ["The spectrum is that of independent particles, without local fields or spin–orbit coupling. The free electrons' damping isn't calculated, but taken as 0.1 eV. The transitions between bands are smeared by 0.1 eV, and their lifetimes, which would smooth peaks and dips, are left out.", "A reflectance is a flat surface's at normal incidence, and the colour is that of its mirror reflection in daylight. They and ε are means over polarisations. The film is free-standing and has that mean ε, and the sunlight is AM1.5G. The sphere is far smaller than the wavelength, and a value for a range is a mean over photon energy.", "The lowest plasmon is taken as the first energy at which ε₁ rises through zero with an ε₂ under 2, or under 5 if that zero is sharp. The strongest peak of energy loss can lie far higher. Over 8 eV ε₁ often grazes zero, so the plasmon can be many eV wide, and another zero could have counted. Its energy hasn't been tested against measurement."], "values": {"unscreened_plasma_energy_of_free_electrons_eV": 2.49, "least_unscreened_plasma_energy_over_polarisations_eV": 1.71, "polarisation_of_plasmon_and_onset": "across c", "lowest_plasmon_eV": 11.06, "interband_onset_eV": null, "reflectance_percent": {"450 nm": 58, "550 nm": 59, "633 nm": 60, "650 nm": 60}, "permittivity_at_633_nm": {"ε1": -0.53, "ε2": 29}, "interband_ε2": {"0.5 eV": 116, "0.75 eV": 70, "1 eV": 54, "1.25 eV": 43, "1.5 eV": 35, "2 eV": 28, "3 eV": 21, "5 eV": 12}, "plasmonic_quality_−ε1/ε2_at_633_nm": 0.02, "colour_CIELAB": {"L*": 81, "a*": 1, "b*": 0, "C*": 1}, "sunlight_absorbed_by_an_opaque_piece_percent": 37, "daylight_through_a_10_nm_film_percent": 15, "width_of_hyperbolic_range_eV": 0.0, "absorption_of_a_small_sphere_in_water_um2_per_um3": {"400 to 700 nm": 10, "700 to 1350 nm": 3.7}, "mean_interband_ε2_from_800_to_2500_nm": 59}, "structure": {"cell": {"a": 5.05, "c": 8.276}, "sites": [["Nb", "1a", 0, 0, 0], ["Nb", "1a", 0, 0, 0.3696], ["Nb", "1b", "1/3", "2/3", 0.4905], ["V", "1c", "2/3", "1/3", 0.4346], ["V", "1c", "2/3", "1/3", 0.9395], ["V", "3d", 0.4998, 0.5002, 0.1855], ["V", "3d", 0.8366, 0.1634, 0.6762], ["In", "1b", "1/3", "2/3", 0.8691]], "relaxed_in": "r²SCAN", "starting_structure": "a calculated one from the Alexandria database"}, "ground_state": {"method": "r²SCAN", "program": "dft", "energy_above_hull_meV_per_atom": 76, "magnetic_order": "none"}, "notes_on_the_results": {"notes": ["The free electrons' plasma energy is 2.49 eV (2.8 across c and 1.7 along c). The plasmon is given for light polarised across c, where the crystal conducts best. With the transitions between bands, the lowest plasmon lies at 11.06 eV, where that polarisation's ε₁ rises through zero and ε₂, with the free electrons' part, is 1.8.", "For light polarised across c, the ε₂ of the transitions between bands is already over 1 at 0.3 eV, the lowest energy that is looked at, so no onset is given. A clear window, in which it stays under 1 just above the plasmon, is looked for only where the plasmon lies under 5 eV.", "At 633 nm, by axis, ε is −2.4 + 29i across c and 3.2 + 29i along c. Depending on the polarisation, it reflects 61% across c and 58% along c, a contrast of 3 points.", "The absorption of a small sphere of it in water has no strong, clear peak between 0.5 and 5 eV, but rises to 38 μm² per μm³ by 5 eV. The sphere's plasmon needs ε₁ near −3.5 and a small ε₂.", "From 1.25 eV to 2.57 eV, ε₁ is negative for one polarisation and positive for another, and that is the widest of several such stretches. But to count as hyperbolic it has to be larger in size than ε₂ in both, and no such range is 0.05 eV wide. Within that stretch it comes nearest at 1.54 eV, where ε is −4.3 + 35i across c and 3.9 + 33i along c."]}, "run_times": {"this_property": ["r²SCAN single point with independent-particle optics (12 atoms, 450 k-points, 191 bands, k·p interpolation between the k-points): 2.6 min on 4 vCPUs (AMD EPYC)."]}}